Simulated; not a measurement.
{"formula": "La3Pt2Ga4", "space_group": "C2/m", "property": "optical response and colour of a metal", "method": {"name": "r²SCAN", "program": "dft", "known_error": "In our tests on 21 metals, its reflectance near 633 nm missed the measured one by 4 percentage points in the median, but by 19 to 28 in copper, TiN and AuAl₂, and in an earlier test by 38 in VN."}, "notes": ["The spectrum is that of independent particles, without local fields or spin–orbit coupling. The free electrons' damping isn't calculated, but taken as 0.1 eV. The transitions between bands are smeared by 0.1 eV, and their lifetimes, which would smooth peaks and dips, are left out.", "A reflectance is a flat surface's at normal incidence, and the colour is that of its mirror reflection in daylight. They and ε are means over polarisations. The film is free-standing and has that mean ε, and the sunlight is AM1.5G. The sphere is far smaller than the wavelength, and a value for a range is a mean over photon energy.", "r²SCAN misplaces the f levels of La, so the transitions from or to them are unreliable.", "The lowest plasmon is taken as the first energy at which ε₁ rises through zero with an ε₂ under 2, or under 5 if that zero is sharp. The strongest peak of energy loss can lie far higher. Over 8 eV ε₁ often grazes zero, so the plasmon can be many eV wide, and another zero could have counted. Its energy hasn't been tested against measurement."], "structure": {"cell": {"a": 11.17, "b": 4.314, "c": 9.165, "beta": 110.35}, "sites": [["La", "2a", 0, 0, 0], ["La", "4i", 0.3893, 0, 0.3114], ["Pt", "4i", 0.3357, 0, 0.699], ["Ga", "4i", 0.1399, 0, 0.431], ["Ga", "4i", 0.2726, 0, 0.9383]], "relaxed_in": "r²SCAN", "starting_structure": "a calculated one from the Alexandria database"}, "values": {"unscreened_plasma_energy_of_free_electrons_eV": 3.06, "least_unscreened_plasma_energy_over_polarisations_eV": 2.07, "polarisation_of_plasmon_and_onset": "in the direction in which the crystal conducts best", "lowest_plasmon_eV": 12.84, "interband_onset_eV": null, "reflectance_percent": {"450 nm": 48, "550 nm": 51, "633 nm": 57, "650 nm": 58}, "permittivity_at_633_nm": {"ε1": -4.0, "ε2": 16}, "interband_ε2": {"0.5 eV": 71, "0.75 eV": 51, "1 eV": 36, "1.25 eV": 26, "1.5 eV": 25, "2 eV": 16, "3 eV": 10, "5 eV": 7.8}, "plasmonic_quality_−ε1/ε2_at_633_nm": 0.24, "colour_CIELAB": {"L*": 77, "a*": 3, "b*": 4, "C*": 5}, "sunlight_absorbed_by_an_opaque_piece_percent": 42, "daylight_through_a_10_nm_film_percent": 30, "width_of_hyperbolic_range_eV": 0.0, "absorption_of_a_small_sphere_in_water_um2_per_um3": {"400 to 700 nm": 20, "700 to 1350 nm": 5.4}, "mean_interband_ε2_from_800_to_2500_nm": 39}, "ground_state": {"method": "r²SCAN", "program": "dft", "energy_above_hull_meV_per_atom": 73, "magnetic_order": "none"}, "notes_on_the_results": {"notes": ["The free electrons' plasma energy is 3.06 eV (4.0 along b, 2.8 at 11° from a and 2.1 at 32° from c). The plasmon is given for light polarised in the direction in which the crystal conducts best. That polarisation's ε₁ first rises through zero at 3.98 eV, but with an ε₂ of 8.3 that is too damped to count as a plasmon. The lowest zero that is sharp, or has little loss, is the plasmon at 12.84 eV.", "For light polarised in the direction in which the crystal conducts best, the ε₂ of the transitions between bands is already over 1 at 0.3 eV, the lowest energy that is looked at, so no onset is given. A clear window, in which it stays under 1 just above the plasmon, is looked for only where the plasmon lies under 5 eV.", "At 633 nm, by axis, ε is −6.6 + 16i at 20° from a, −6.6 + 14i along b and 1.3 + 19i at 40° from c. Depending on the polarisation, the reflectance runs from 54 to 59%, a contrast of 5 points.", "The absorption of a small sphere of it in water has no strong, clear peak between 0.5 and 5 eV, but rises to 65 μm² per μm³ by 5 eV. The sphere's plasmon needs ε₁ near −3.5 and a small ε₂.", "From 1.16 eV to 2.93 eV, ε₁ is negative for one polarisation and positive for another, and that is the widest of several such stretches. But to count as hyperbolic it has to be larger in size than ε₂ in both, and no such range is 0.05 eV wide. Within that stretch it comes nearest at 1.40 eV, where ε is −8.3 + 27i at 23° from a and 5.2 + 22i at 43° from c.", "The remaining notes are on the crystal's structure and ground state.", "Another structure of this formula, one from Alexandria in space group C2/m too but with its atoms arranged differently, lies 62 meV per atom below the crystal."]}, "run_times": {"this_property": ["r²SCAN single point with independent-particle optics (9 atoms, 288 k-points, 144-point k-mesh for the optics, 167 bands, k·p interpolation between the k-points): 4.0 min on 4 vCPUs (Intel Xeon)."]}}